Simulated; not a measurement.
{"material": "amorphous Si₀.₉Zn₀.₁O₁.₉ on InGaP₂", "family": "amorphous insulators on silicon, germanium and other cubic channels", "design": {"channel": "InGaP2", "host": "Si", "guest": "Zn", "share": 0.1, "nitrogen": 0}, "what": "one periodic stack of amorphous Si₀.₉Zn₀.₁O₁.₉ and InGaP₂(001), with two interfaces", "formula": "Ga24In24Zn5O109P40Si46", "method": "A stack is periodic, with two abrupt interfaces on InGaP₂(001), and has no native oxide, interlayer, hydrogen or fixed charge. Both of the channel's faces end in Ga and In. The insulator has just enough extra anions to take the electrons of the faces' cut bonds. The channel is an unstrained, ordered cell of eight atoms, and not a random alloy. The insulator was melted and quenched between the faces by the learned potential PET-MAD, with every mass set to 25 u, under restraints that keep the channel whole, its back bonds free of anions, the anions apart and the film unpolarised. Then r²SCAN relaxed it for up to about eight steps at one k-point, with the channel's inner planes held, and lined up the two sides by the potentials at their atoms. The insulator's edges are medians over 6 cells of the glass alone, which PET-MAD quenched and r²SCAN relaxed. They are from PBE0 with 1/ε∞ of exact exchange, in one snapshot of PET-MAD's zero-point and 300 K vibrations. The channel's edges are HSE06's at r²SCAN's lattice, with the valence edge raised as spin–orbit coupling raises r²SCAN's. The code is our DFT code, but for the channel's lattice and spin–orbit shift and the glass's ε∞, which are VASP's.", "check_against_measurements": {"summary": "This method failed its check, against internal photoemission from one group on 12 channels and photoemission from seven groups on silicon. Between channels, a change in the insulator's conduction edge over the channel's valence edge was 0.68 eV off (root mean square), where 0.5 was allowed and predicting no change gives 0.70. A change of insulator was 0.69 eV off for electrons, against 0.64, and 0.87 for holes, against 0.92. Without silica, both were about twice as far off as predicting no change. Against internal photoemission, the conduction edges of insulators other than silica lay 0.5 eV too low on silicon, on average, and 0.5 eV too high on germanium. Barriers for holes were 0.7 eV too high on average, and Al₂O₃'s and HfO₂'s on silicon 0.9 to 2.3 eV too high. Nine of the alloy channels weren't compared, SiGe among them. The channel's gap, which the barrier for electrons subtracts, is unchecked, as are the density, the permittivity and the bonds.", "properties": {}}, "caveats": ["The potential feels no long-range field, and it sets where the ions near the interface end up, and so the interface's dipole. Melting eight pairs again in r²SCAN moved their mean barriers by up to 0.7 eV, and the standard errors leave that out.", "A stack has a gap if r²SCAN gives it over 0.3 eV at its one k-point. The others are averaged in, and the mean is unsound if they are the majority.", "By our own rule, a cell is partly crystallised if its cations' strongest Bragg peak is over half a perfect crystal's. Glassy ones have 0.15 to 0.4 of it, and some lie between.", "The hybrid's gaps of these glasses can miss those of real films by about 2 eV either way. Silica's is 9.9 eV against a measured 8.9 (Afanas'ev and Stesmans, 2000)."], "this_stack": {"electron_barrier_ev": 1.868, "hole_barrier_ev": 5.293, "r2scan_gap_at_one_k_point_ev": 1.967}, "mean_of_all_stacks": {"electron_barrier_ev": 3.067, "hole_barrier_ev": 4.094, "percent_with_a_gap": 100.0}, "partly_crystallised": false, "strongest_bragg_peak_of_the_cations": 0.145, "mean_atom_of_the_channel_faces": {"bonds_to_insulator_anions": 2.438, "bonds_to_insulator_cations": 0.125, "bonds_along_the_face": 0.0, "share_with_under_four_bonds": 0.0}, "largest_force_left_ev_angstrom": 0.102, "quench_ps": 13.8, "structure_from_learned_potential": {"lattice_angstrom": [[11.355, 0.0, 0.0], [0.0, 11.355, 0.0], [0.0, 0.0, 33.528]], "sites_fractional": [["Ga", 0.9566, 0.0292, 0.4334], ["In", 0.245, 0.2299, 0.4308], ["Ga", 0.0371, 0.4825, 0.4273], ["In", 0.2618, 0.7939, 0.4177], ["Ga", 0.4977, 0.005, 0.4111], ["In", 0.7374, 0.2319, 0.4268], ["Ga", 0.5103, 0.5147, 0.4153], ["In", 0.7589, 0.7409, 0.418], ["P", 0.132, 0.3643, 0.38], ["P", 0.3763, 0.1305, 0.376], ["P", 0.095, 0.8911, 0.3845], ["P", 0.3779, 0.635, 0.3807], ["P", 0.6101, 0.3684, 0.3787], ["P", 0.8744, 0.1313, 0.3783], ["P", 0.6229, 0.8714, 0.3784], ["P", 0.9018, 0.6105, 0.3842], ["Ga", 0.003, 0.2532, 0.3389], ["In", 0.2416, 0.9968, 0.3383], ["Ga", 0.002, 0.75, 0.3408], ["In", 0.2514, 0.5002, 0.3382], ["Ga", 0.496, 0.2513, 0.3366], ["In", 0.7514, 0.0005, 0.3363], ["Ga", 0.5008, 0.7493, 0.3376], ["In", 0.7522, 0.4978, 0.3399], ["P", 0.1144, 0.125, 0.2963], ["P", 0.3856, 0.375, 0.2963], ["P", 0.1144, 0.625, 0.2963], ["P", 0.3856, 0.875, 0.2963], ["P", 0.6144, 0.125, 0.2963], ["P", 0.8856, 0.375, 0.2963], ["P", 0.6144, 0.625, 0.2963], ["P", 0.8856, 0.875, 0.2963], ["Ga", 0.0, 0.0, 0.254], ["In", 0.25, 0.25, 0.254], ["Ga", 0.0, 0.5, 0.254], ["In", 0.25, 0.75, 0.254], ["Ga", 0.5, 0.0, 0.254], ["In", 0.75, 0.25, 0.254], ["Ga", 0.5, 0.5, 0.254], ["In", 0.75, 0.75, 0.254], ["P", 0.1144, 0.375, 0.2117], ["P", 0.3856, 0.125, 0.2117], ["P", 0.1144, 0.875, 0.2117], ["P", 0.3856, 0.625, 0.2117], ["P", 0.6144, 0.375, 0.2117], ["P", 0.8856, 0.125, 0.2117], ["P", 0.6144, 0.875, 0.2117], ["P", 0.8856, 0.625, 0.2117], ["Ga", 0.0, 0.25, 0.1693], ["In", 0.25, 0.0, 0.1693], ["Ga", 0.0, 0.75, 0.1693], ["In", 0.25, 0.5, 0.1693], ["Ga", 0.5, 0.25, 0.1693], ["In", 0.75, 0.0, 0.1693], ["Ga", 0.5, 0.75, 0.1693], ["In", 0.75, 0.5, 0.1693], ["P", 0.1144, 0.125, 0.127], ["P", 0.3856, 0.375, 0.127], ["P", 0.1144, 0.625, 0.127], ["P", 0.3856, 0.875, 0.127], ["P", 0.6144, 0.125, 0.127], ["P", 0.8856, 0.375, 0.127], ["P", 0.6144, 0.625, 0.127], ["P", 0.8856, 0.875, 0.127], ["Ga", 0.9973, 0.0019, 0.0846], ["In", 0.2494, 0.252, 0.0847], ["Ga", 0.0028, 0.4969, 0.0868], ["In", 0.2531, 0.7496, 0.0813], ["Ga", 0.5057, 0.9915, 0.0847], ["In", 0.7534, 0.2505, 0.0834], ["Ga", 0.4987, 0.4997, 0.0851], ["In", 0.7523, 0.7491, 0.0834], ["P", 0.1248, 0.3911, 0.0425], ["P", 0.3807, 0.1117, 0.0478], ["P", 0.1044, 0.8758, 0.0408], ["P", 0.3993, 0.6234, 0.0377], ["P", 0.6076, 0.3749, 0.0445], ["P", 0.8952, 0.1287, 0.0397], ["P", 0.631, 0.8838, 0.0383], ["P", 0.88, 0.6043, 0.046], ["Ga", 0.0326, 0.2491, 0.0016], ["In", 0.2405, 0.0105, 0.002], ["Ga", 0.9866, 0.7341, 0.0059], ["In", 0.2581, 0.5087, 0.992], ["Ga", 0.499, 0.2349, 0.0068], ["In", 0.727, 0.051, 0.9931], ["Ga", 0.5489, 0.731, 0.9992], ["In", 0.7516, 0.4758, 0.998], ["O", 0.149, 0.6135, 0.6585], ["O", 0.7181, 0.1447, 0.5485], ["O", 0.5326, 0.7365, 0.5105], ["Si", 0.6046, 0.3993, 0.4881], ["O", 0.8832, 0.8906, 0.458], ["O", 0.6521, 0.8661, 0.8556], ["O", 0.3908, 0.3818, 0.5412], ["Si", 0.1929, 0.6439, 0.493], ["O", 0.9172, 0.1857, 0.7415], ["Si", 0.8324, 0.2467, 0.942], ["O", 0.1805, 0.1901, 0.5713], ["O", 0.9649, 0.3614, 0.4538], ["O", 0.7005, 0.2024, 0.7686], ["O", 0.0693, 0.7074, 0.8036], ["Si", 0.4385, 0.792, 0.7813], ["Si", 0.7181, 0.736, 0.8578], ["O", 0.6284, 0.6279, 0.8461], ["O", 0.3552, 0.2202, 0.8444], ["Si", 0.401, 0.9944, 0.7264], ["O", 0.8281, 0.9694, 0.5856], ["O", 0.2888, 0.3913, 0.7922], ["Si", 0.6073, 0.1816, 0.803], ["O", 0.7641, 0.4099, 0.8315], ["Si", 0.6962, 0.1745, 0.6601], ["Zn", 0.4971, 0.6519, 0.6589], ["O", 0.3744, 0.3196, 0.9827], ["O", 0.1735, 0.1795, 0.9784], ["O", 0.7484, 0.2625, 0.6946], ["Si", 0.7964, 0.262, 0.7388], ["O", 0.481, 0.3509, 0.706], ["O", 0.9252, 0.7921, 0.532], ["O", 0.8791, 0.7761, 0.9672], ["O", 0.6239, 0.4322, 0.891], ["O", 0.2544, 0.7681, 0.4795], ["Si", 0.4599, 0.3204, 0.5782], ["O", 0.6015, 0.3388, 0.5762], ["O", 0.2157, 0.0606, 0.6334], ["Zn", 0.8296, 0.9409, 0.6724], ["Zn", 0.4176, 0.8304, 0.489], ["Si", 0.1624, 0.0188, 0.7543], ["O", 0.4547, 0.5932, 0.8943], ["O", 0.1188, 0.8921, 0.7685], ["Si", 0.0728, 0.7312, 0.6474], ["Si", 0.1377, 0.6771, 0.9297], ["O", 0.484, 0.2606, 0.7829], ["O", 0.6789, 0.647, 0.9764], ["O", 0.4263, 0.3754, 0.6228], ["O", 0.5918, 0.1062, 0.4456], ["Si", 0.8974, 0.4516, 0.5805], ["Si", 0.2273, 0.373, 0.7483], ["O", 0.4929, 0.0414, 0.5144], ["O", 0.7427, 0.3139, 0.9708], ["O", 0.477, 0.0403, 0.8753], ["Si", 0.9327, 0.6664, 0.7996], ["O", 0.3262, 0.9924, 0.5675], ["Si", 0.5053, 0.151, 0.4826], ["O", 0.3273, 0.1959, 0.9185], ["O", 0.815, 0.3572, 0.5569], ["O", 0.9667, 0.9799, 0.6455], ["Si", 0.2035, 0.9695, 0.6696], ["O", 0.943, 0.5273, 0.808], ["O", 0.1612, 0.841, 0.6549], ["Si", 0.0192, 0.2311, 0.7717], ["Si", 0.1648, 0.7581, 0.7721], ["O", 0.5709, 0.2659, 0.5027], ["O", 0.824, 0.3924, 0.7564], ["O", 0.626, 0.2397, 0.8458], ["Si", 0.8572, 0.6979, 0.7071], ["O", 0.3043, 0.0231, 0.7606], ["Si", 0.7227, 0.5462, 0.6493], ["Si", 0.5214, 0.3493, 0.6588], ["Si", 0.7133, 0.0055, 0.5594], ["O", 0.1338, 0.0292, 0.707], ["O", 0.3999, 0.9062, 0.4389], ["O", 0.0815, 0.1443, 0.4513], ["O", 0.3401, 0.9542, 0.6856], ["O", 0.4399, 0.1801, 0.5772], ["O", 0.2798, 0.6395, 0.9377], ["O", 0.5867, 0.0439, 0.8079], ["O", 0.352, 0.8054, 0.8901], ["O", 0.3651, 0.6547, 0.6866], ["O", 0.1375, 0.8142, 0.9135], ["Si", 0.3433, 0.427, 0.4975], ["O", 0.7594, 0.7174, 0.903], ["Si", 0.8297, 0.8398, 0.5003], ["O", 0.895, 0.6819, 0.7529], ["O", 0.6075, 0.6254, 0.4418], ["O", 0.8699, 0.1502, 0.4676], ["O", 0.1194, 0.6669, 0.5333], ["O", 0.9594, 0.1577, 0.5893], ["O", 0.6401, 0.6566, 0.636], ["Si", 0.874, 0.4073, 0.802], ["O", 0.0228, 0.2525, 0.5202], ["O", 0.4828, 0.7579, 0.9514], ["O", 0.1039, 0.1214, 0.7809], ["Si", 0.0482, 0.2478, 0.5673], ["O", 0.3033, 0.7488, 0.7836], ["O", 0.6304, 0.5218, 0.5129], ["O", 0.9594, 0.7393, 0.6771], ["O", 0.1138, 0.5978, 0.4558], ["O", 0.8316, 0.7305, 0.8269], ["O", 0.0831, 0.977, 0.5762], ["O", 0.5601, 0.2147, 0.6525], ["O", 0.2438, 0.4803, 0.7182], ["O", 0.7109, 0.3851, 0.4583], ["O", 0.8096, 0.2845, 0.8951], ["Si", 0.5455, 0.5273, 0.8662], ["O", 0.5377, 0.6957, 0.7714], ["O", 0.8296, 0.1065, 0.9458], ["Zn", 0.0087, 0.4607, 0.9321], ["Si", 0.2672, 0.2707, 0.9549], ["Si", 0.9589, 0.0178, 0.5998], ["Si", 0.3528, 0.1156, 0.8798], ["Si", 0.543, 0.9529, 0.8435], ["O", 0.4767, 0.8839, 0.743], ["O", 0.4692, 0.4412, 0.8356], ["Si", 0.2352, 0.6105, 0.6977], ["O", 0.0698, 0.5869, 0.902], ["O", 0.8246, 0.4978, 0.6195], ["O", 0.3769, 0.1776, 0.4686], ["O", 0.5806, 0.9851, 0.5795], ["O", 0.1014, 0.6526, 0.9768], ["Si", 0.437, 0.2441, 0.7334], ["O", 0.2958, 0.9486, 0.9498], ["O", 0.0217, 0.3786, 0.5863], ["Si", 0.7083, 0.339, 0.8684], ["O", 0.7644, 0.8102, 0.7065], ["O", 0.4507, 0.8693, 0.821], ["O", 0.241, 0.3658, 0.4732], ["O", 0.9567, 0.2915, 0.8103], ["Si", 0.9974, 0.6896, 0.556], ["O", 0.2511, 0.0129, 0.8765], ["O", 0.0914, 0.3385, 0.751], ["O", 0.1624, 0.6925, 0.7293], ["O", 0.9212, 0.5689, 0.5543], ["O", 0.4694, 0.4361, 0.4675], ["Si", 0.7234, 0.263, 0.5756], ["O", 0.2963, 0.2549, 0.7329], ["O", 0.8551, 0.5434, 0.9478], ["Si", 0.2038, 0.0534, 0.5855], ["O", 0.572, 0.1258, 0.9778], ["Si", 0.4598, 0.0475, 0.5619], ["O", 0.6251, 0.4447, 0.658], ["Si", 0.399, 0.7014, 0.9192], ["Si", 0.6235, 0.6503, 0.4905], ["Si", 0.2548, 0.899, 0.9078], ["O", 0.7017, 0.0405, 0.6713], ["Si", 0.7968, 0.6754, 0.9476], ["O", 0.3051, 0.562, 0.5044], ["Si", 0.9859, 0.2359, 0.4746], ["O", 0.4803, 0.1137, 0.7225], ["O", 0.9662, 0.3025, 0.9527], ["Zn", 0.6339, 0.7756, 0.7369], ["O", 0.7546, 0.721, 0.4846], ["O", 0.7909, 0.5816, 0.6907], ["Si", 0.3928, 0.3337, 0.8186], ["O", 0.7598, 0.221, 0.6198], ["O", 0.0238, 0.7252, 0.602], ["O", 0.7325, 0.9278, 0.519], ["O", 0.1958, 0.3922, 0.9457]]}, "structure_after_r2scan": {"lattice_angstrom": [[11.355, 0.0, 0.0], [0.0, 11.355, 0.0], [0.0, 0.0, 33.528]], "sites_fractional": [["Ga", 0.9549, 0.0315, 0.434], ["In", 0.2409, 0.2326, 0.4327], ["Ga", 0.0316, 0.4835, 0.4288], ["In", 0.2599, 0.7957, 0.4185], ["Ga", 0.4958, 0.0066, 0.4125], ["In", 0.7332, 0.2322, 0.4284], ["Ga", 0.5088, 0.5178, 0.4159], ["In", 0.7569, 0.7433, 0.4197], ["P", 0.1282, 0.3652, 0.3817], ["P", 0.3748, 0.1338, 0.3775], ["P", 0.0926, 0.8919, 0.3853], ["P", 0.3764, 0.6371, 0.3812], ["P", 0.6069, 0.3687, 0.38], ["P", 0.8729, 0.135, 0.3793], ["P", 0.6219, 0.873, 0.3796], ["P", 0.8989, 0.6118, 0.3856], ["Ga", 0.0028, 0.2534, 0.339], ["In", 0.2419, 0.9978, 0.339], ["Ga", 0.0005, 0.7496, 0.3409], ["In", 0.2501, 0.4989, 0.3387], ["Ga", 0.4953, 0.2506, 0.3366], ["In", 0.7517, 0.0012, 0.3369], ["Ga", 0.5009, 0.75, 0.3376], ["In", 0.751, 0.4973, 0.3406], ["P", 0.1144, 0.125, 0.2963], ["P", 0.3856, 0.375, 0.2963], ["P", 0.1144, 0.625, 0.2963], ["P", 0.3856, 0.875, 0.2963], ["P", 0.6144, 0.125, 0.2963], ["P", 0.8856, 0.375, 0.2963], ["P", 0.6144, 0.625, 0.2963], ["P", 0.8856, 0.875, 0.2963], ["Ga", 0.0, 0.0, 0.254], ["In", 0.25, 0.25, 0.254], ["Ga", 0.0, 0.5, 0.254], ["In", 0.25, 0.75, 0.254], ["Ga", 0.5, 0.0, 0.254], ["In", 0.75, 0.25, 0.254], ["Ga", 0.5, 0.5, 0.254], ["In", 0.75, 0.75, 0.254], ["P", 0.1144, 0.375, 0.2117], ["P", 0.3856, 0.125, 0.2117], ["P", 0.1144, 0.875, 0.2117], ["P", 0.3856, 0.625, 0.2117], ["P", 0.6144, 0.375, 0.2117], ["P", 0.8856, 0.125, 0.2117], ["P", 0.6144, 0.875, 0.2117], ["P", 0.8856, 0.625, 0.2117], ["Ga", 0.0, 0.25, 0.1693], ["In", 0.25, 0.0, 0.1693], ["Ga", 0.0, 0.75, 0.1693], ["In", 0.25, 0.5, 0.1693], ["Ga", 0.5, 0.25, 0.1693], ["In", 0.75, 0.0, 0.1693], ["Ga", 0.5, 0.75, 0.1693], ["In", 0.75, 0.5, 0.1693], ["P", 0.1144, 0.125, 0.127], ["P", 0.3856, 0.375, 0.127], ["P", 0.1144, 0.625, 0.127], ["P", 0.3856, 0.875, 0.127], ["P", 0.6144, 0.125, 0.127], ["P", 0.8856, 0.375, 0.127], ["P", 0.6144, 0.625, 0.127], ["P", 0.8856, 0.875, 0.127], ["Ga", 0.9973, 0.0019, 0.0849], ["In", 0.2486, 0.2524, 0.085], ["Ga", 0.0023, 0.4973, 0.0871], ["In", 0.2524, 0.7498, 0.0815], ["Ga", 0.5056, 0.9916, 0.0849], ["In", 0.7528, 0.251, 0.0834], ["Ga", 0.4976, 0.5006, 0.0853], ["In", 0.7507, 0.7503, 0.0835], ["P", 0.1228, 0.3907, 0.0427], ["P", 0.3804, 0.1122, 0.0482], ["P", 0.1035, 0.8756, 0.041], ["P", 0.3984, 0.6247, 0.038], ["P", 0.6054, 0.3751, 0.0446], ["P", 0.8952, 0.1283, 0.04], ["P", 0.6304, 0.8858, 0.038], ["P", 0.879, 0.6046, 0.0465], ["Ga", 0.0312, 0.2491, 0.0016], ["In", 0.2394, 0.0113, 0.0028], ["Ga", 0.9858, 0.734, 0.0064], ["In", 0.2566, 0.5078, 0.9934], ["Ga", 0.4969, 0.235, 0.0071], ["In", 0.7265, 0.0535, 0.9935], ["Ga", 0.5484, 0.7315, 0.9999], ["In", 0.7514, 0.4757, 0.9991], ["O", 0.1446, 0.6131, 0.6592], ["O", 0.715, 0.1513, 0.5498], ["O", 0.5278, 0.7369, 0.5127], ["Si", 0.5989, 0.4016, 0.4894], ["O", 0.878, 0.8926, 0.4598], ["O", 0.6503, 0.8644, 0.8555], ["O", 0.387, 0.3903, 0.544], ["Si", 0.1882, 0.6474, 0.4941], ["O", 0.9127, 0.1794, 0.7438], ["Si", 0.834, 0.2446, 0.9427], ["O", 0.1798, 0.1973, 0.5745], ["O", 0.9651, 0.3643, 0.4582], ["O", 0.6971, 0.2018, 0.7701], ["O", 0.0695, 0.701, 0.8052], ["Si", 0.4371, 0.788, 0.7827], ["Si", 0.7165, 0.7343, 0.8589], ["O", 0.6277, 0.626, 0.8465], ["O", 0.353, 0.2194, 0.8453], ["Si", 0.3989, 0.9932, 0.7284], ["O", 0.8259, 0.9808, 0.588], ["O", 0.2857, 0.3877, 0.7921], ["Si", 0.6034, 0.1805, 0.8041], ["O", 0.7615, 0.4057, 0.8323], ["Si", 0.6934, 0.1757, 0.6608], ["Zn", 0.4914, 0.6465, 0.657], ["O", 0.3715, 0.3218, 0.9837], ["O", 0.173, 0.1801, 0.9789], ["O", 0.746, 0.2604, 0.6961], ["Si", 0.794, 0.2586, 0.7402], ["O", 0.4802, 0.3504, 0.7081], ["O", 0.9209, 0.7985, 0.5345], ["O", 0.8793, 0.7757, 0.9674], ["O", 0.6199, 0.4314, 0.8915], ["O", 0.2496, 0.771, 0.4804], ["Si", 0.4574, 0.3274, 0.5799], ["O", 0.5991, 0.3458, 0.5782], ["O", 0.21, 0.065, 0.6364], ["Zn", 0.8263, 0.9412, 0.6734], ["Zn", 0.4155, 0.8276, 0.4888], ["Si", 0.161, 0.014, 0.7568], ["O", 0.4512, 0.5933, 0.8939], ["O", 0.1208, 0.8858, 0.7704], ["Si", 0.0707, 0.7328, 0.6487], ["Si", 0.1367, 0.677, 0.9305], ["O", 0.4812, 0.2591, 0.784], ["O", 0.6799, 0.648, 0.9778], ["O", 0.4256, 0.3811, 0.6252], ["O", 0.5872, 0.1083, 0.448], ["Si", 0.896, 0.4567, 0.5821], ["Si", 0.2244, 0.3671, 0.7482], ["O", 0.4911, 0.0469, 0.5174], ["O", 0.749, 0.3111, 0.9732], ["O", 0.4751, 0.0387, 0.8763], ["Si", 0.9317, 0.6633, 0.8012], ["O", 0.3252, 0.9992, 0.5717], ["Si", 0.4993, 0.1534, 0.4842], ["O", 0.3283, 0.1965, 0.9196], ["O", 0.8127, 0.3631, 0.5589], ["O", 0.9652, 0.9783, 0.6476], ["Si", 0.1998, 0.9706, 0.6716], ["O", 0.9403, 0.524, 0.8092], ["O", 0.1607, 0.8408, 0.6573], ["Si", 0.0163, 0.2249, 0.7734], ["Si", 0.165, 0.7511, 0.7737], ["O", 0.5605, 0.2703, 0.5049], ["O", 0.8244, 0.3888, 0.7574], ["O", 0.6216, 0.238, 0.847], ["Si", 0.856, 0.6997, 0.7091], ["O", 0.3029, 0.0214, 0.7629], ["Si", 0.7213, 0.5471, 0.651], ["Si", 0.5201, 0.351, 0.6607], ["Si", 0.7108, 0.0121, 0.561], ["O", 0.1303, 0.0265, 0.7097], ["O", 0.3975, 0.9072, 0.4401], ["O", 0.0775, 0.1459, 0.4534], ["O", 0.3367, 0.9562, 0.6875], ["O", 0.4379, 0.187, 0.58], ["O", 0.2785, 0.6398, 0.9382], ["O", 0.5829, 0.0427, 0.8087], ["O", 0.3507, 0.8063, 0.8908], ["O", 0.3626, 0.6474, 0.6867], ["O", 0.1363, 0.8145, 0.9146], ["Si", 0.34, 0.4322, 0.4993], ["O", 0.7548, 0.7179, 0.9043], ["Si", 0.8252, 0.843, 0.502], ["O", 0.8945, 0.6818, 0.7547], ["O", 0.6046, 0.6278, 0.4437], ["O", 0.8655, 0.1512, 0.4693], ["O", 0.1159, 0.6719, 0.535], ["O", 0.9619, 0.166, 0.5959], ["O", 0.6377, 0.6554, 0.6366], ["Si", 0.8721, 0.4036, 0.8032], ["O", 0.0144, 0.2438, 0.5235], ["O", 0.4829, 0.7548, 0.9516], ["O", 0.0992, 0.1144, 0.7836], ["Si", 0.0462, 0.2518, 0.5698], ["O", 0.3034, 0.741, 0.7854], ["O", 0.6257, 0.5232, 0.5148], ["O", 0.9592, 0.74, 0.6793], ["O", 0.1088, 0.5986, 0.4577], ["O", 0.8319, 0.7278, 0.8287], ["O", 0.0812, 0.9845, 0.5785], ["O", 0.5568, 0.2158, 0.6543], ["O", 0.2377, 0.4741, 0.7178], ["O", 0.7071, 0.3846, 0.4607], ["O", 0.805, 0.2829, 0.8963], ["Si", 0.5429, 0.5267, 0.8665], ["O", 0.5396, 0.6954, 0.7727], ["O", 0.8312, 0.1045, 0.946], ["Zn", 0.0101, 0.4601, 0.9328], ["Si", 0.2657, 0.2719, 0.9554], ["Si", 0.9576, 0.0242, 0.6026], ["Si", 0.3511, 0.1149, 0.8811], ["Si", 0.5402, 0.9512, 0.8443], ["O", 0.473, 0.8803, 0.7439], ["O", 0.4663, 0.441, 0.8356], ["Si", 0.2319, 0.6054, 0.698], ["O", 0.0678, 0.588, 0.9027], ["O", 0.826, 0.4987, 0.6225], ["O", 0.3692, 0.1728, 0.4707], ["O", 0.5796, 0.9928, 0.5826], ["O", 0.1012, 0.6522, 0.9777], ["Si", 0.436, 0.2417, 0.7345], ["O", 0.2964, 0.9483, 0.9507], ["O", 0.0209, 0.385, 0.5874], ["Si", 0.7043, 0.3372, 0.8696], ["O", 0.7647, 0.8134, 0.7089], ["O", 0.4478, 0.8679, 0.8217], ["O", 0.2388, 0.3663, 0.4763], ["O", 0.9558, 0.2886, 0.8117], ["Si", 0.9942, 0.6955, 0.5574], ["O", 0.2486, 0.0135, 0.8777], ["O", 0.0895, 0.3294, 0.7516], ["O", 0.1627, 0.686, 0.7309], ["O", 0.9166, 0.5757, 0.557], ["O", 0.4646, 0.4408, 0.4693], ["Si", 0.7201, 0.2693, 0.5767], ["O", 0.2952, 0.25, 0.733], ["O", 0.854, 0.5425, 0.9479], ["Si", 0.202, 0.0603, 0.5881], ["O", 0.5723, 0.1287, 0.9776], ["Si", 0.4582, 0.0544, 0.5644], ["O", 0.6254, 0.445, 0.6611], ["Si", 0.3971, 0.7011, 0.9195], ["Si", 0.6198, 0.6517, 0.4923], ["Si", 0.2532, 0.899, 0.9089], ["O", 0.6997, 0.0415, 0.672], ["Si", 0.7963, 0.6746, 0.9484], ["O", 0.3001, 0.5666, 0.5066], ["Si", 0.9813, 0.2354, 0.4769], ["O", 0.4806, 0.1107, 0.7249], ["O", 0.968, 0.3007, 0.952], ["Zn", 0.6323, 0.7808, 0.7383], ["O", 0.7503, 0.7234, 0.4876], ["O", 0.7862, 0.5857, 0.6927], ["Si", 0.3892, 0.333, 0.8194], ["O", 0.7555, 0.2266, 0.6211], ["O", 0.0206, 0.7313, 0.6037], ["O", 0.7298, 0.9313, 0.5217], ["O", 0.1938, 0.3928, 0.9457]]}, "definitions": "The barrier for holes is the channel's valence edge less the insulator's, and that for electrons is the insulator's conduction edge less the channel's. By our own rule, the glass's valence edge passes over one filled level for every 20 anions, which in oxides usually puts it 0.2 to 0.7 eV under the highest, and with nitrogen can put it further. Its conduction edge passes over up to as many empty levels that are spread over fewer than ten atoms.", "run_times": ["r²SCAN and HSE06 on the channel's crystal in our DFT code (8 atoms): 85 s on 16 vCPUs (Intel Xeon).", "melt, quench and vibrations of the glass with PET-MAD, 6 runs (116 atoms): 1,247 to 2,965 s each on 4 vCPUs (AMD EPYC, Intel Xeon).", "r²SCAN relaxation of the glass in our DFT code, 6 runs (116 atoms): 167 to 259 s each on 16 vCPUs (AMD EPYC, Intel Xeon).", "levels of the glass in our DFT code, once with HSE06 and twice with dielectric-dependent PBE0, 6 runs (116 atoms): 216 to 389 s each on 16 vCPUs (AMD EPYC, Intel Xeon).", "melt and quench of the insulator on the channel with PET-MAD, 10 runs (248 atoms): 866 to 2,378 s each on 16 vCPUs (AMD EPYC, Intel Xeon).", "r²SCAN relaxation of the stack in our DFT code, 10 runs (248 atoms): 156 to 440 s each on 16 vCPUs (AMD EPYC, Intel Xeon)."]}